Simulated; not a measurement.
{"property": "core-level binding energies and their shifts (XPS)", "surface": "bare monoclinic HfO₂(001)", "species": "EtSH (ethanethiol), adsorbed whole. Its S is bonded to 1 Hf of the surface. It donates 1 hydrogen bond.", "structure_from": "r²SCAN+rVV10 in our DFT code relaxed it, after a search with a learned potential. It's the lowest structure found in which the adsorbate stays whole, but the search also met a lower product of a reaction. In that functional it lies at -1.28 eV from the clean slab and the free adsorbate.", "series": ["Core levels after adsorption of ethyl compounds, EtX, on bare monoclinic HfO₂(001), changing the head group X", "Core levels after adsorption of EtSH on bare HfO₂, changing its form and face", "Core levels after adsorption of EtSH on monoclinic HfO₂(001), changing how the surface is ended"], "slab": "The slab was cut from the bulk crystal, with 4 trilayers, of which the lowest is held. Its back is bare and relaxed. Here its cell has 64 O, 32 Hf, 2 C, S and 6 H in all, on 1.06 nm², which makes 0.95 of the added species per nm². The clean face is metastable, as a rearranged form of a slab of 96 atoms lies about 0.4 eV lower in r²SCAN+rVV10.", "definition": "A binding energy is the energy that takes one electron out of that atom's core shell, with the other electrons relaxed and the nuclei held, as in the main line of an X-ray photoelectron spectrum (XPS). It counts from the clean face's vacuum level, with the substrate's own lines held where they are on the clean face, as spectra are aligned in practice. A measured spectrum counts from the sample's Fermi level, and so lies several eV lower, so it's the distances between the lines here, the substrate's included, that compare with one. A shift is this line less the other, so that a positive one is a higher binding energy. Its initial-state part is the change in the depth of the shell's Kohn–Sham level without a hole, and its final-state part is the rest, which is negative where the hole is better screened. Satellites, multiplets and vibrations are left out.", "method": "Plane-wave PAW DFT in VASP 6.6.1, in r²SCAN, HSE06 and PBEsol, all on that one structure, with a cutoff of 450 eV, real-space projectors, Gaussian smearing of 0.05 eV, the Γ point, and the Coulomb kernel cut off across the vacuum. The PAW files are O, Hf_sv_GW, C, S_GW and H. Each energy is the difference of two self-consistent total energies, with and without the hole (ΔSCF). The hole is spherical and has no spin, and the rest of the core is frozen. The runs have no spin. The electron leaves the slab. Our own classical correction turns the thin slab, with a hole in every cell, into a thick solid with one hole. It treats the hole as a charge in a layered dielectric (after Komsa and Pasquarello, Phys. Rev. Lett. 110, 095505, 2013), whose permittivity is the slab's own answer to a field in r²SCAN. With a hole the bands' fillings are held, with few or no empty bands, so VASP's warnings of too few bands and of their order are expected. The energy is minimised until a step gains under 3 meV, or for at most 16 steps (twice, if those still gain over 30), in PBEsol from the ground state's orbitals, and then in each other functional from the last one's. That aims at the state which grows out of the ground state, though where the hole pulls an empty level down, electrons can drift into it. Charges are Bader's, from critic2, and count the hole's own. They're only a rough guide to a shift, since a hole makes its atom's basin swell, and the border between two atoms of one element moves easily. So a species' gain of Bader electrons overstates what the hole draws from the slab, most of all where its atom is bonded to the surface. A bond here is a distance within about 0.4 Å of the sum of two covalent radii.", "scale": "The calculation gives only differences, so each functional is made to match one measured line of each element, which no shift depends on: S 2p3/2 at 170.2 eV in H2S gas (as given by Jolly, 1980); C 1s at 290.84 eV in CH4 gas (as given by Wang and Chong, 2025); Hf 4f7/2 at 14.2 eV from the Fermi level in hafnium (as given by the X-Ray Data Booklet), with HSE06 made to match r²SCAN on HfCl4 gas instead; O 1s at 539.9 eV in H2O gas (as given by Ozaki et al., 2016). ", "known_errors": "Our lab check was on OH, water and small molecules on oxides, half of them on TiO₂. r²SCAN missed 14 measured shifts between two lines of one element in one sample by 0.30 eV on average, or 11% of their mean size (HSE06 by 0.31 eV and PBEsol by 0.29 eV), and by 1.1 at most, and had the right sign in 14 of the 14 of 0.2 eV or more. It missed 4 distances between lines of unlike elements by 0.34 eV on average, or 0.16% (HSE06 by 0.26 eV and PBEsol by 0.53 eV), and by 0.5 at most. That met our own marks. It had no case like this one, with such a species on this sort of substrate, so these values' errors may be larger. A transition metal's own line in a compound is less sure: r²SCAN missed 6 measured shifts of Ti, Cr, Fe and Co between gases by 0.45 eV on average, or 18% (HSE06 by 0.30 eV). The scale of Hf is set in a metallic crystal, and carries over to other materials less well. On such scales r²SCAN's binding energies of gases were off from measurements by -0.1 to +0.1 eV for Sn, -1.2 to -0.3 eV for Ti, -1.1 to -0.3 eV for Cr, +0.3 to +0.4 eV for Fe and +0.2 to +0.9 eV for Co (at most 0.3%), and no other element was tested. A distance between such a line and another element's has that error too, and shifts between like compounds should be surer. On the molecules by which we chose the PAW files, r²SCAN's shifts differed on average from those of all-electron PySCF, whose whole core relaxes, by 0.29 eV for S (6%; 6 molecules; 0.05 eV in the final-state part alone), 0.05 eV for C (1%; 10 molecules; 0.03 eV in the final-state part alone), 0.04 eV for Hf (2%; 3 molecules; 0.25 eV in the final-state part alone) and 0.03 eV for O (2%; 8 molecules; 0.05 eV in the final-state part alone). In tests on a few insulators and semiconductors, a line moved by 0.03 eV on average and 0.16 at most with the holes twice as far apart, at the same coverage (21 holes, in PBEsol); by 0.03 eV on average and 0.10 at most with a thicker slab (9 holes, in PBEsol); by 0.01 eV on average and 0.08 at most with a finer k-mesh (15 holes, in PBEsol); by 0.03 eV on average and 0.13 at most with a cutoff of 600 eV and exact projectors (9 holes, in r²SCAN). Between our thin slabs of one compound, the distance of the substrate's own lines from each other varies by up to about 0.4 eV (0.7 in SrTiO₃). No shift of a surface species from a free molecule was checked against measurements, and such a one also has the error of the face's vacuum level. The lines are for this coverage, and include the field of the species in the other cells. In three PBEsol tests outside metals, a quarter of the coverage moved a line by 0.14 to 0.37 eV, or 14 to 27% of the species' change to the vacuum level. A line also depends on its structure: bonds 0.02 Å shorter moved one molecule's Hf 4f by 0.22 eV.", "substrate": {"about": "Its own lines are of a hole on one atom near the clean slab's middle, which is only 5 Å under its outermost atoms, moved by their initial-state shifts to the mean of that element's atoms there.", "binding_energy_eV": {"Hf 4f7/2": {"r²SCAN": 22.11, "HSE06": 22.1, "PBEsol": 21.76}, "O 1s": {"r²SCAN": 536.05, "HSE06": 536.04, "PBEsol": 536.18}}, "standard_deviation_of_those_atoms'_levels_in_r²SCAN_eV": {"Hf": 0.02, "O": 0.19}, "electronic_permittivity_in_the_slab's_middle_in_r²SCAN": 4.2, "change_of_the_vacuum_level_from_the_clean_face's_in_r²SCAN_eV": -0.71}, "lines": [{"line": "S 2p3/2", "atom": "S1", "which_is": "S in EtSH, bonded to H and C, and to Hf of the surface", "atoms_like_it_with_itself": 1, "bond_lengths_ang": {"H": [1.37], "C": [1.83], "surface Hf": [2.72]}, "hydrogen_bonds": ["donated to O, 1.98 Å from the H"], "height_over_the_clean_face's_outermost_heavy_atom_ang": 1.6, "binding_energy_eV": {"r²SCAN": 169.12, "HSE06": 169.2, "PBEsol": 169.09}, "shifts": [{"from": "free EtSH's S bonded to H and C", "eV": {"r²SCAN": -0.06, "HSE06": 0.0, "PBEsol": -0.13}, "initial-state_part_in_r²SCAN_eV": 1.67, "final-state_part_in_r²SCAN_eV": -1.73}], "in_r²SCAN": {"bader_charge_without_and_with_the_hole_e": [-0.18, -0.16], "species'_gain_of_bader_electrons_with_the_hole": 0.25, "correction_for_the_hole's_images_already_included_eV": 3.33}}, {"line": "C 1s", "atom": "C2", "which_is": "C in EtSH, bonded to 2 H, C and S", "atoms_like_it_with_itself": 1, "bond_lengths_ang": {"H": [1.09, 1.09], "C": [1.52], "S": [1.83]}, "height_over_the_clean_face's_outermost_heavy_atom_ang": 2.4, "binding_energy_eV": {"r²SCAN": 291.0, "HSE06": 291.07, "PBEsol": 290.97}, "shifts": [{"from": "free EtSH's C bonded to 2 H, C and S", "eV": {"r²SCAN": -0.54, "HSE06": -0.48, "PBEsol": -0.61}, "initial-state_part_in_r²SCAN_eV": 0.79, "final-state_part_in_r²SCAN_eV": -1.33}], "in_r²SCAN": {"bader_charge_without_and_with_the_hole_e": [-0.04, -1.06], "species'_gain_of_bader_electrons_with_the_hole": 0.18, "correction_for_the_hole's_images_already_included_eV": 3.45}}, {"line": "C 1s", "atom": "C3", "which_is": "C in EtSH, bonded to 3 H and C", "atoms_like_it_with_itself": 1, "bond_lengths_ang": {"H": [1.09, 1.09, 1.09], "C": [1.52]}, "height_over_the_clean_face's_outermost_heavy_atom_ang": 3.1, "binding_energy_eV": {"r²SCAN": 290.74, "HSE06": 290.77, "PBEsol": 290.68}, "shifts": [{"from": "free EtSH's C bonded to 3 H and C", "eV": {"r²SCAN": -0.17, "HSE06": -0.14, "PBEsol": -0.23}, "initial-state_part_in_r²SCAN_eV": 0.87, "final-state_part_in_r²SCAN_eV": -1.04}], "in_r²SCAN": {"bader_charge_without_and_with_the_hole_e": [0.01, -1.11], "species'_gain_of_bader_electrons_with_the_hole": 0.12, "correction_for_the_hole's_images_already_included_eV": 3.62}}, {"line": "Hf 4f7/2", "atom": "Hf4", "which_is": "surface Hf bonded to 5 O, and to S of the species", "atoms_like_it_with_itself": 1, "bond_lengths_ang": {"O": [1.98, 2.02, 2.06, 2.13, 2.33], "species S": [2.72]}, "height_over_the_clean_face's_outermost_heavy_atom_ang": -0.8, "binding_energy_eV": {"r²SCAN": 22.05, "HSE06": 22.04, "PBEsol": 21.7}, "shifts": [{"from": "the substrate's own line", "eV": {"r²SCAN": -0.07, "HSE06": -0.06, "PBEsol": -0.06}, "initial-state_part_in_r²SCAN_eV": -0.12, "final-state_part_in_r²SCAN_eV": 0.05}], "in_r²SCAN": {"bader_charge_without_and_with_the_hole_e": [2.57, 2.66], "correction_for_the_hole's_images_already_included_eV": 2.98}}], "agreement_of_the_functionals": {"shifts_whose_sign_they_agree_on": 2, "shifts_whose_sign_they_disagree_on": 0, "other_shifts_within_0.1_eV_of_zero_in_one_or_more": 2, "their_mean_span": "0.09 eV, or 45% of the shifts' mean size"}, "clean_face's_top_atoms'_binding_energies_in_r²SCAN_eV": ["Hf bonded to 5 O, 0.9 Å deep: 22.14", "Hf bonded to 6 O, 1.1 Å deep: 21.97"], "structure": {"about": "In Å, with z along the outward normal. The atoms with lines are numbered, and the rest of the species and the slab's nearest atoms follow.", "cell_ang": [[10.179, 0.0, 0.0], [0.0, 10.368, 0.0], [0.0, 0.0, 24.0]], "atoms": ["S1 0.00 0.00 0.00", "C2 -1.60 0.42 0.78", "C3 -2.22 -0.78 1.47", "Hf4 0.43 1.14 -2.43", "H -3.14 -0.48 1.96", "H -2.46 -1.57 0.75", "H -1.55 -1.20 2.23", "H -2.25 0.81 0.00", "H -1.36 1.22 1.48", "H -0.25 -1.29 -0.38", "O 1.67 2.46 -3.24", "O -0.78 -2.75 -1.60", "O -0.80 2.53 -1.62", "O -0.35 -0.36 -3.60", "O 2.10 -0.10 -1.98", "O -3.15 -0.10 -1.91", "O -0.70 2.15 -4.20", "Hf -1.93 -1.45 -2.74", "Hf 0.79 3.28 -5.07", "O 2.42 -0.73 -4.66", "Hf -1.95 3.73 -2.74", "Hf -4.68 1.18 -2.54", "Hf 0.45 -4.03 -2.52", "Hf -1.47 0.70 -5.44"]}, "run_times": ["the ground state of a slab in VASP, in PBEsol and then r²SCAN and then HSE06, with its answer to a field (105 atoms): 1,840 s on 16 vCPUs (AMD EPYC).", "a core hole of a slab in VASP, in PBEsol and then r²SCAN and then HSE06, 4 runs (105 atoms): 881 to 1,286 s each on 16 vCPUs (AMD EPYC, Intel Xeon)."]}